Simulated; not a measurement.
{"formula": "ScB2C2", "space_group": "Pbam", "property": "Seebeck coefficient against doping and temperature", "of": {"carriers": "holes"}, "method": {"name": "Boltzmann equation at a constant relaxation time, on HSE06's bands with spin–orbit coupling, as our own script fitted them to its levels and r²SCAN's", "program": "The DFT code and BoltzTraP2 26.3.1", "known_error": "In our tests on five undoped semimetals at 300 K, it had the wrong sign in two, and missed the measured coefficients by 8 to 79 μV/K, while it gave another, Fe₂VAl, a false gap of about 1 eV. In later tests with the DFT code on ScAs and WSi₂, whose bands overlap by over 1 eV, it had the right signs, and missed their small coefficients by up to 7 μV/K. Our only test on a doped crystal whose bands overlap by over 0.1 eV in r²SCAN was Cu₃SbSe₄, which is really a semiconductor, and there it missed measured coefficients by up to 370 μV/K."}, "notes": ["Each mass is that of one parabolic band with as many holes and the same conductivity or Seebeck coefficient. Those are of the holes alone, and count the undoped crystal's own among them. The Seebeck mass is null where no such band was found.", "The values without an axis are for grains of all orientations side by side.", "While one sign of carrier conducts, the coefficient depends on how the relaxation time changes with energy, and not on its length. The second set of values has scattering in proportion to the density of states, which in doped crystals missed measurements by more, nearly always falling short, and sometimes had the wrong sign. Among undoped semimetals it had the measured sign in CoSi, NbP, NbAs, TaAs and ScAs, but on r²SCAN's bands not in Fe₂VAl.", "Doping only moves the Fermi level in the static crystal's bands, which is crude at 10²¹ per cm³. Phonon drag and polarons are left out, and whether the crystal can be so doped or so heated isn't calculated."], "caution": "Some of these results are doubtful; see the notes after them.", "structure": {"cell": {"a": 5.266, "b": 10.171, "c": 3.446}, "sites": [["Sc", "4g", 0.1384, 0.1484, 0], ["B", "4h", 0.0131, 0.6888, 0.5], ["B", "4h", 0.1439, 0.9646, 0.5], ["C", "4h", 0.1074, 0.5447, 0.5], ["C", "4h", 0.2026, 0.8091, 0.5]], "relaxed_in": "r²SCAN", "starting_structure": "a calculated one from the Materials Project"}, "values": {"seebeck_coefficient_microvolt_per_K": null}, "ground_state": {"method": "r²SCAN", "program": "dft", "energy_above_hull_meV_per_atom": 4, "magnetic_order": "none"}, "notes_on_the_results": {"notes": ["The interpolation misses further points by about 21 meV, which is more than our check allows. So the figures are only a guide, and aren't counted as this crystal's values.", "The bands are r²SCAN's, corrected by a fit to HSE06's own levels at 54 k-points. Near the edges the fit misses a point that is left out of it by about 17 meV, on average.", "The bands have an overlap of 2.43 eV, against an overlap of 1.99 eV in r²SCAN with spin–orbit coupling. A narrow gap or an overlap can change much with the method, and these results with it. HSE06 was made self-consistent on a thin k-mesh, which can widen a narrow gap by about 0.05 eV.", "Within 0.3 eV of their top, the valence bands have maxima at a point near k = (0.44, 0.42, 0.17) (4 valleys), at a point near k = (0.5, 0.5, 0.18) (2 valleys, 0.01 eV lower), at a point near k = (0.42, 0.17, 0.13) (8 valleys, 0.03 eV lower), at a point near k = (0.38, 0, 0.1) (4 valleys, 0.07 eV lower) and further off at other points. Here k is in the reciprocal axes of the conventional cell. Near the valence band's top the fit misses one of HSE06's own levels by 42 meV, so a valley there may be only the fit's, and the holes' masses and coefficients may be well off. Valleys with a barrier of under 15 meV between them count as one.", "BoltzTraP2 interpolated the bands from 816 k-points that symmetry leaves distinct, and misses further points in and around the overlap by about 21 meV.", "If the real crystal has a gap, even HSE06 may leave it too narrow or closed, since the structure was relaxed without one, which can move the bonds that set it.", "The undoped crystal's own electrons and holes change the coefficient by 10 μV/K or more up to 10²¹ per cm³ at 300 K, up to 10²¹ at 600 K and up to 10²¹ at 900 K, and the second set's often at heavier doping and lower temperature too. Those values, of which some even have their sign reversed, hang on the overlap, and on giving electrons and holes the same relaxation time.", "The undoped values hang on the overlap, and the coefficient above all on the assumption that electrons and holes have the same relaxation time. At 900 K the two sets disagree even in its sign, so the bands alone don't settle it.", "No doping that was calculated gives the coefficient the carriers' own sign, so they have no power factor."]}, "run_times": {"this_property": ["r²SCAN+SOC single point with band energies, 12 runs (20 atoms, 270 k-points): from 21 s (bands at 11 k-points) to 49 s (bands at 129 k-points) on 16 vCPUs (AMD EPYC), summing to 7.2 min.", "Gaussian-process model of a hybrid's correction to the bands, 4 runs: 2 s each on 4 vCPUs (AMD EPYC), summing to 8 s.", "HSE06+SOC single point with band energies, 3 runs (20 atoms, 30 k-points, light settings): from 9.0 min (bands at 12 k-points) to 12 min (bands at 18 k-points) on 16 vCPUs (AMD EPYC), summing to 31 min.", "BoltzTraP2, band interpolation and Boltzmann transport (20 atoms, 16 bands, 816 irreducible k-points): 28 s on 4 vCPUs (AMD EPYC).", "BoltzTraP2, band interpolation and search for valleys (20 atoms, 16 bands, 816 irreducible k-points): 22 s on 4 vCPUs (AMD EPYC).", "Together these used 10 vCPU-hours."]}}